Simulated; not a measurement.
{"formula": "PaO2Br", "space_group": "Cmcm", "property": "relaxed structure and formation energy", "method": {"name": "r²SCAN+rVV10", "program": "dft", "known_error": "On compounds of Pa to Cm in our tests, with or without rVV10, it missed over 50 measured formation enthalpies by 0.07 to 0.08 eV per atom and 147 volumes by 2.2% on average. Its competing phases and elements may have used any of our builds. Put on one zero, their energies agreed within 0.13 meV per atom in nine of ten, but about one magnetic run in fifty ended in another state."}, "notes": ["A learned potential took the relaxation's first steps, and DFT finished it. No distortion of lower symmetry was looked for, except any that an order of spins or orbitals brings, so the crystal may be unstable against one.", "The values with spin–orbit coupling rest on a further run, with no atom moved. All the others leave it out. With Pa to Cm we haven't tested the coupling's effect on the formation energy against measurement, and it can differ much between functionals and between programs.", "The hull is built from a list of measured and predicted phases of these elements, in the same method. Most of those were relaxed by a learned potential and then loosely by DFT, which in a few left the potential's cell as it was.", "In our tests the cohesive energies of Th to Cm missed by up to 1 eV per atom.", "A label such as O1 counts that element's sites, in the structure's order.", "The formation energy is relative to tetragonal Pa, O₂ molecules and solid Br₂.", "Our list of phases has no other structure of this formula, so none was compared.", "Few compounds of Pa have been made, so a missing competing phase is likelier than usual.", "Protactinium has no stable isotope, so this crystal is radioactive.", "Where empty 5f levels set the gap, that in r²SCAN+rVV10 can be far narrower than a hybrid functional's, and we haven't tested it against measurement.", "With spin–orbit coupling a gap in r²SCAN+rVV10 is usually too narrow, so it needn't be nearer the real one than the gap without."], "values": {"formation_energy_eV_per_atom": -3.254, "energy_above_hull_meV_per_atom": 0, "cohesive_energy_eV_per_atom": 6.76, "band_gap_eV": 2.61, "gap_is_direct": false, "least_direct_gap_eV": 2.66, "density_g_per_cm3": 6.69, "volume_Å3_per_atom": 21.27, "magnetic_order": "none", "formation_energy_with_spin_orbit_eV_per_atom": -3.279, "band_gap_with_spin_orbit_eV": 2.25, "least_direct_gap_with_spin_orbit_eV": 2.36, "dimensions_of_bonding": 2, "is_polar": false, "nearest_neighbours_Å": {"Pa–O": 2.08, "Pa–Br": 2.98}, "neighbours": {"Pa": "5 O (2 at 2.08, 2 at 2.19 and 1 at 2.31 Å) and 2 Br at 2.98 Å [distorted PaO₅Br₂ pentagonal bipyramid]", "O1": "2 Pa at 2.08 Å (180° apart)", "O2": "3 Pa (2 at 2.19 and 1 at 2.31 Å)", "Br": "2 Pa at 2.98 Å (85° apart)"}, "shortest_distances_of_other_pairs_Å": {"Pa–Pa": 3.76}, "lowest_mixture_of_other_formulas": [{"formula": "Pa2O5", "space_group": "R-3m", "share_of_atoms": 0.583, "formation_energy_eV_per_atom": -3.888, "structure_is_from": "our own calculations"}, {"formula": "PaOBr3", "space_group": "C2/m", "share_of_atoms": 0.417, "formation_energy_eV_per_atom": -2.273, "structure_is_from": "the Materials Project"}], "energy_above_that_mixture_meV_per_atom": -39}, "structure": {"cell": {"a": 4.165, "b": 20.243, "c": 4.037}, "sites": [["Pa", "4c", 0, 0.0783, 0.25], ["O", "4c", 0, 0.5787, 0.25], ["O", "4c", 0, 0.9642, 0.25], ["Br", "4c", 0, 0.8136, 0.25]], "relaxed_in": "r²SCAN+rVV10", "before_relaxation": {"source": "a guess, made by putting other elements into another crystal's structure, and relaxing or resizing it with learned potentials", "space_group": "Cmcm", "cell": {"a": 4.174, "b": 20.911, "c": 4.064}, "sites": [["Pa", "4c", 0, 0.0754, 0.25], ["O", "4c", 0, 0.5759, 0.25], ["O", "4c", 0, 0.9653, 0.25], ["Br", "4c", 0, 0.8195, 0.25]]}}, "notes_on_the_results": {"notes": ["Through its 5 O and 2 Br, Pa shares edges with 4 Pa, and corners with 2 Pa.", "The strongest bonds, judged by their lengths, form layers, and the shortest contact between those is Br–Br at 3.88 Å.", "No moments survive from a start with parallel spins.", "The band gap is indirect, from a point near k = (0.22, 0, 0) to the zone-boundary point k = (0.5, 0.5, 0). The least direct gap lies at a point near k = (0.25, 0, 0). Here k is in the reciprocal axes of the conventional cell."]}, "run_times": {"relaxation_and_ground_state": ["The learned potential PET-MAD, first guess at the structure, which DFT may not use (8 atoms): 17 s on 4 vCPUs (Intel Xeon).", "r²SCAN+rVV10 single point, 2 runs (8 atoms): 6 s (48 k-points) and 7 s (60 k-points, spin-polarised) on 4 vCPUs (AMD EPYC).", "r²SCAN+rVV10 relaxation (8 atoms, 60 k-points, 8 steps): 11 s on 4 vCPUs (AMD EPYC).", "r²SCAN+rVV10 relaxation (8 atoms, 270 k-points, 2 steps): 7 s on 16 vCPUs (AMD EPYC).", "r²SCAN+rVV10 single point with band energies, 3 runs (8 atoms, 60 k-points): from 5 s (bands at 7 k-points) to 13 s (bands at 84 k-points) on 4 vCPUs (AMD EPYC), summing to 26 s.", "r²SCAN+rVV10+SOC single point with band energies, 2 runs (8 atoms, 48 k-points): 7 s (bands at 11 k-points) and 16 s (with a search for the band edges over many further k-points) on 16 vCPUs (AMD EPYC).", "Together these used 12 vCPU-minutes."]}}